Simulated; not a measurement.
{"formula": "PbInClF2", "space_group": "P2_1/m", "property": "relaxed structure and formation energy", "method": {"name": "r²SCAN+rVV10", "program": "dft"}, "notes": ["A learned potential took the relaxation's first steps, and DFT finished it. No distortion of lower symmetry was looked for, except any that an order of spins or orbitals brings, so the crystal may be unstable against one.", "The values with spin–orbit coupling rest on a further run, with no atom moved. All the others leave it out. In our tests on four compounds of Pb, formation energies lay 0.12 eV per atom below measured enthalpies on average without the coupling, and 0.03 below with it.", "The hull is built from a list of measured and predicted phases of these elements, in the same method. Most of those were relaxed by a learned potential and then loosely by DFT, which in a few left the potential's cell as it was.", "Without spin–orbit coupling, which lowers free atoms of Tl, Pb, Bi and Po, the cohesive energy is too high.", "A label such as F1 counts that element's sites, in the structure's order.", "The formation energy is relative to fcc Pb, fcc In, Cl₂ molecules and F₂ molecules.", "Our list of phases has no other structure of this formula, so none was compared.", "Without spin–orbit coupling, the gap in r²SCAN+rVV10 of a halide of Tl or Pb is typically about 10% too narrow.", "With spin–orbit coupling a gap in r²SCAN+rVV10 is usually too narrow, so it needn't be nearer the real one than the gap without."], "values": {"formation_energy_eV_per_atom": -1.912, "energy_above_hull_meV_per_atom": 102, "cohesive_energy_eV_per_atom": 3.68, "band_gap_eV": 2.63, "gap_is_direct": false, "least_direct_gap_eV": 2.86, "density_g_per_cm3": 5.72, "volume_Å3_per_atom": 22.94, "magnetic_order": "none", "formation_energy_with_spin_orbit_eV_per_atom": -1.839, "band_gap_with_spin_orbit_eV": 2.37, "least_direct_gap_with_spin_orbit_eV": 2.57, "dimensions_of_bonding": 3, "is_polar": false, "nearest_neighbours_Å": {"Pb–F": 2.46, "In–F": 2.48, "Pb–Cl": 2.95}, "neighbours": {"Pb": "4 F (1 at 2.46, 2 at 2.47 and 1 at 2.49 Å) and 3 Cl (2 at 2.95 and 1 at 3.02 Å)", "In": "4 F (1 at 2.48, 2 at 2.53 and 1 at 2.60 Å) [InF₄, all to one side, with angles of 70, 71, 107 and 111°]", "Cl": "3 Pb (2 at 2.95 and 1 at 3.02 Å)", "F1": "3 Pb (1 at 2.46 and 2 at 2.47 Å) and 1 In at 2.60 Å", "F2": "3 In (1 at 2.48 and 2 at 2.53 Å) and 1 Pb at 2.49 Å"}, "shortest_distances_of_other_pairs_Å": {"Pb–Pb": 3.96}, "lowest_mixture_of_other_formulas": [{"formula": "PbClF", "space_group": "P4/nmm", "share_of_atoms": 0.514, "formation_energy_eV_per_atom": -2.091, "structure_is_from": "the Materials Project"}, {"formula": "PbIn2F8", "space_group": "C2/m", "share_of_atoms": 0.314, "formation_energy_eV_per_atom": -2.802, "structure_is_by_analogy": true}, {"formula": "In", "share_of_atoms": 0.121}, {"formula": "In7Cl9", "space_group": "Pa-3", "share_of_atoms": 0.051, "formation_energy_eV_per_atom": -1.137, "structure_is_from": "the Materials Project"}], "energy_above_that_mixture_meV_per_atom": 102}, "structure": {"cell": {"a": 6.992, "b": 4.049, "c": 8.422, "beta": 105.78}, "sites": [["Pb", "2e", 0.1985, 0.25, 0.4195], ["In", "2e", 0.2208, 0.25, 0.9362], ["Cl", "2e", 0.5947, 0.25, 0.3409], ["F", "2e", 0.0128, 0.25, 0.629], ["F", "2e", 0.0032, 0.25, 0.1242]], "relaxed_in": "r²SCAN+rVV10", "before_relaxation": {"source": "a calculated one from the Alexandria database", "space_group": "P2_1/m", "cell": {"a": 7.189, "b": 4.215, "c": 8.765, "beta": 109.46}, "sites": [["Pb", "2e", 0.2002, 0.25, 0.4323], ["In", "2e", 0.2117, 0.25, 0.9403], ["Cl", "2e", 0.5649, 0.25, 0.3369], ["F", "2e", 0.004, 0.25, 0.6245], ["F", "2e", 0.0186, 0.25, 0.1322]]}}, "notes_on_the_results": {"notes": ["Through its 3 Cl and 4 F, Pb shares edges with 6 Pb and 2 In, and corners with 2 In. Through its 4 F, In shares edges with 2 Pb and 2 In, and corners with 2 Pb and 2 In (In–F–In 107°).", "No moments survive from a start with parallel spins.", "The band gap is indirect, from a point near k = (0.01, 0.27, −0.49) to a point near k = (0.5, 0.45, 0). The least direct gap lies at a point near k = (0.01, 0, 0.09). Here k is in the reciprocal axes of the conventional cell."], "on_the_method": {"known_error": "On compounds with a large volume per atom in our tests, it missed measured formation enthalpies by 0.06 eV per atom and volumes by 1.7% on average. Its competing phases and elements may have used any of our builds. Put on one zero, their energies agreed within 0.13 meV per atom in nine of ten, but about one magnetic run in fifty ended in another state."}}, "run_times": {"relaxation_and_ground_state": ["The learned potential PET-MAD, first guess at the structure, which DFT may not use (10 atoms): 13 s on 4 vCPUs (Intel Xeon).", "r²SCAN+rVV10 single point, 2 runs (10 atoms): 9 s (32 k-points) and 14 s (36 k-points, spin-polarised) on 4 vCPUs (Intel Xeon).", "r²SCAN+rVV10 relaxation (10 atoms, 36 k-points, 10 steps): 35 s on 4 vCPUs (Intel Xeon).", "r²SCAN+rVV10 relaxation (10 atoms, 168 k-points, 2 steps): 8 s on 16 vCPUs (Intel Xeon).", "r²SCAN+rVV10 single point with band energies, 3 runs (10 atoms, 48 k-points): from 6 s (bands at 104 k-points) to 7 s (bands at 64 k-points) on 16 vCPUs (Intel Xeon), summing to 20 s.", "r²SCAN+rVV10+SOC single point with band energies, 2 runs (10 atoms, 32 k-points): 9 s (bands at 16 k-points) and 27 s (with a search for the band edges over many further k-points) on 16 vCPUs (Intel Xeon).", "Together these used 22 vCPU-minutes."]}}